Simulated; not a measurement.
{"formula": "Na3NbO4", "space_group": "C2/m", "property": "dielectric response", "method": {"name": "r²SCAN perturbation theory, at 0 K", "program": "dft", "known_error": "In our tests against measurements, in r²SCAN, electronic permittivities under 5, in transition metals' compounds, were typically 10% off (4 crystals), and static ones under 20 were 4% off (85, mostly measured at room temperature)."}, "notes": ["The indices and the reflectance, at normal incidence, hold well below the gap and above the vibrations, and the polarisability is by Clausius and Mossotti's relation. A single permittivity is a mean over directions, and the single index and the reflectance follow from the mean electronic permittivity. The principal indices are listed lowest first, and the birefringence is their spread.", "Tensors have x along a and y in the plane of a and b, and a Born tensor is that of the atom at its site's listed position, with a row for each direction of the field. An element's sites are numbered in the structure's order.", "The listed frequencies are harmonic, at Γ and transverse, with each degenerate set given once. Stability away from Γ wasn't calculated.", "The remaining notes are on the crystal's structure and ground state.", "In a wide-gap oxide of Ti, V, Nb, Ta, Mo or W, the gap in r²SCAN is typically 0 to 15% below the measured edge of absorption, by our tests."], "structure": {"cell": {"a": 11.077, "b": 12.959, "c": 5.717, "beta": 109.3}, "sites": [["Na", "2a", 0, 0, 0], ["Na", "2b", 0, 0.5, 0], ["Na", "4f", 0.25, 0.25, 0.5], ["Na", "4g", 0, 0.2408, 0], ["Na", "4h", 0, 0.124, 0.5], ["Na", "8j", 0.2456, 0.3734, 0.0203], ["Nb", "4h", 0, 0.3662, 0.5], ["Nb", "4i", 0.2388, 0, 0.47], ["O", "4i", 0.1546, 0, 0.7074], ["O", "4i", 0.3872, 0, 0.3016], ["O", "8j", 0.1042, 0.271, 0.7258], ["O", "8j", 0.1202, 0.3881, 0.3092], ["O", "8j", 0.1455, 0.1082, 0.2682]], "relaxed_in": "r²SCAN", "starting_structure": "a measured one from the Crystallography Open Database"}, "values": {"static_permittivity": 13.2, "electronic_permittivity": 3.2, "ionic_permittivity": 10.0, "refractive_index": 1.79, "principal_refractive_indices": [1.727, 1.802, 1.837], "birefringence": 0.11, "reflectance_below_the_gap": 0.08, "electronic_polarisability_Å3_per_formula_unit": 9.78, "static_permittivity_tensor": [[16.1, 0, -1.7], [0, 12.3, 0], [-1.7, 0, 11.3]], "electronic_permittivity_tensor": [[3.37, 0, 0.03], [0, 3.25, 0], [0.03, 0, 2.98]], "born_charges_e": [{"site": "Na1", "mean": 1.13, "tensor": [[1.39, 0, 0.12], [0, 0.66, 0], [0.01, 0, 1.33]]}, {"site": "Na2", "mean": 0.98, "tensor": [[0.73, 0, -0.24], [0, 0.72, 0], [-0.03, 0, 1.48]]}, {"site": "Na3", "mean": 0.97, "tensor": [[1.06, -0.35, -0.07], [-0.26, 1.28, 0.18], [0, 0.05, 0.59]]}, {"site": "Na4", "mean": 1.2, "tensor": [[0.91, 0, 0.09], [0, 1.29, 0], [-0.02, 0, 1.39]]}, {"site": "Na5", "mean": 1.02, "tensor": [[1.28, 0, 0.01], [0, 1.2, 0], [-0.06, 0, 0.59]]}, {"site": "Na6", "mean": 1.13, "tensor": [[0.97, -0.18, -0.03], [-0.08, 0.99, -0.19], [0.01, -0.01, 1.42]]}, {"site": "Nb1", "mean": 4.72, "tensor": [[5.43, 0, -0.22], [0, 5.03, 0], [0.19, 0, 3.69]]}, {"site": "Nb2", "mean": 4.76, "tensor": [[5.53, 0, 0.48], [0, 4.86, 0], [0.04, 0, 3.89]]}, {"site": "O1", "mean": -1.92, "tensor": [[-2.56, 0, 1.0], [0, -1.14, 0], [0.98, 0, -2.05]]}, {"site": "O2", "mean": -2.16, "tensor": [[-2.56, 0, 0.07], [0, -2.33, 0], [-0.04, 0, -1.6]]}, {"site": "O3", "mean": -1.93, "tensor": [[-1.54, 0.64, -0.48], [0.58, -2.32, 1.02], [-0.45, 0.8, -1.92]]}, {"site": "O4", "mean": -2.09, "tensor": [[-2.83, -0.58, 0.43], [-0.64, -1.75, -0.27], [0.27, -0.28, -1.7]]}, {"site": "O5", "mean": -1.93, "tensor": [[-1.68, 0.7, -0.58], [0.6, -2.35, 0.84], [-0.38, 0.72, -1.75]]}], "infrared_active_frequencies_cm-1": [55, 110, 119, 121, 134, 142, 150, 165, 173, 179, 186, 196, 214, 217, 217, 221, 222, 232, 232, 240, 253, 257, 265, 269, 278, 282, 294, 303, 306, 312, 335, 335, 351, 357, 360, 378, 387, 394, 415, 423, 437, 438, 440, 491, 532, 562, 630, 657, 665, 725, 747], "permittivity_that_each_adds": [2.44, 0.03, 0.98, 0.96, 0.34, 0.03, 0.11, 0.02, 0.06, 0.01, 0.19, 0.06, 0.31, 0.05, 0.03, 0.11, 0.0, 0.0, 0.09, 0.04, 0.2, 0.06, 0.14, 0.22, 0.16, 0.0, 0.28, 0.28, 0.08, 0.0, 0.0, 0.16, 0.04, 0.05, 0.03, 0.7, 0.02, 0.36, 0.18, 0.02, 0.01, 0.08, 0.01, 0.19, 0.13, 0.28, 0.09, 0.26, 0.08, 0.02, 0.02], "other_optical_frequencies_cm-1": [100, 104, 116, 127, 136, 153, 169, 174, 179, 191, 198, 210, 214, 230, 239, 257, 266, 274, 275, 289, 295, 302, 314, 320, 329, 349, 362, 377, 392, 428, 431, 443, 448, 462, 495, 511, 562, 618, 640, 699, 732, 774], "highest_polar_longitudinal_frequency_cm-1": 775}, "ground_state": {"method": "r²SCAN", "program": "dft", "energy_above_hull_meV_per_atom": 0, "magnetic_order": "none"}, "notes_on_the_results": {"notes": ["Of the 10.0 that the ions add to the mean permittivity, 2.44 comes from the vibration at 55 cm⁻¹ (kinetic energy 93% Na), 0.98 from that at 119 cm⁻¹ (77% Na and 14% Nb) and 0.96 from that at 121 cm⁻¹ (81% Na and 11% Nb). The polar vibrations' mean frequency, weighted by what each adds and taken over inverse squares, is 99 cm⁻¹.", "The lowest optical vibration's kinetic energy is 93% Na, and the highest one's 90% O.", "The structure's symmetry forbids piezoelectricity."]}, "run_times": {"this_property": ["r²SCAN DFPT Γ-point phonons, permittivity and Born charges with their ground state (32 atoms, 32 k-points, further k-points of its own for the field's response): 3.4 min on 16 vCPUs (Intel Xeon)."]}}